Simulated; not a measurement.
{"film": "amorphous In–Y oxide (In:Y = 5:1)", "defect": "an oxygen vacancy", "series": "Oxygen vacancies in amorphous In–Y oxide (In:Y = 5:1), from site to site", "method": "Plane-wave PAW DFT in our DFT code, at the one k-point (¼, ¼, ¼) and at the film's own fixed lattice. r²SCAN found the structures, with the middle of a smooth cutoff at 330 eV in the searches and then at 540 eV. HSE06, DD-PBE0 and HISS are single points at those structures, at 510 eV. DD-PBE0 has 1/ε∞ = 0.248 of exact exchange, by the film's calculated ε∞, and HISS is a double range-separated hybrid. An even number of electrons was relaxed without spin, and then tested for a lower magnetic state in r²SCAN, but in the hybrids only at saddles with a narrow gap. \"HSE06, relaxed\" is no single point, but has each structure converged again in HSE06. At each charge DFT relaxed starting structures about the site, and for a full shell that stayed there a learned potential proposed more. The lowest form at the site was taken, which needn't be the lowest in the cell. Where hops were searched, it then settled, step by step, into any lower minimum that it reaches with its electrons kept, either over less than 0.2 eV or, if that minimum is no hop away, by a way no higher than its lowest hop. Values are for the settled form unless they say otherwise. A vacancy lies at that O site of the perfect film which is left over when all O are matched to those by the least movement, so it can move while trapped electrons stay on some of the same metals. An ionised one often settles at another site, and its main level then includes that move. Annealing, which wasn't done, would let an ionised one find lower sites and the glass close up further about it, and so raise its levels. Where no other start held two electrons, some moved metals or an O by 1 to 3 Å to make room for them, and how fast such a form arises is unknown. A formation energy has the Fermi level at the conduction edge, counts O from ½O₂ and H from ½H₂ at rest, and has Kumagai and Oba's correction for a charge's images. A level (q/q′) is the Fermi level at which those charges tie. Levels are counted from the same method's conduction edge in the perfect cell, with its atoms at rest, so a negative one is in the gap and a positive one in the band. That edge is at Γ, from a 2×2×2 mesh. Electrons that spread over more than a quarter of the atoms are the band's, and give no value. Atoms' shares and charges, lengths and harmonic wavenumbers are r²SCAN's. A free energy adds the ideal gas and three modes for each atom that comes or goes, and no other change in the film's vibrations or edges. To see whether the glass itself had relaxed, each full shell's form was undone, with any missing O put back in the best of up to 25 holes. A form one hop away wasn't, and may include such a gain. It's the end of one of the lowest few hops, and others may end lower. A metal counts as bonded to O and to H within 2.65 and 2.45 Å for In and 2.95 and 2.7 Å for Y. A bond to O is broken or made if it passes that by 0.15 Å on both sides. Coordinates are in Å from the O, the vacant site, the H or the middle of two H.", "film's_making": "The film is modelled by 6 cubic and periodic cells of 150 atoms, with no surface and no hydrogen of their own. They're fully oxidised (In at +3, Y at +3), so no cation dopes them, and they have no carriers. A learned potential cooled each from a melt, at 30 K/ps from 1,900 to 700 K, at no pressure. Its cations began mixed at random, and cells so small can't show whether they would separate. 2 more of this film's cells were dropped for beginning to crystallise. r²SCAN relaxed the cells to zero pressure, though a cube keeps a shear stress, mostly of 1 to 2 GPa, and aged them: it put a vacancy (neutral, and +2) or a proton at each O, or a hydride beside each metal atom, relaxed, undid that and relaxed again, and kept forms that were over 0.04 eV lower with no O–O or metal–metal bond. A wider search can still find lower ones. A sputtered or ALD film isn't made so, and its structure may differ.", "known_errors": "A random sample of defects was repeated, across some tens of amorphous oxides of In or Sn with various other cations. At the same structures, 34 r²SCAN levels differed in VASP by 0.03 eV, and 70 formation energies by 0.05 (root mean squares; 2 and 4% of the gap). From each method's conduction edge, 136 levels lay on average 0.53 eV higher in r²SCAN than in the RPA with G₀W₀'s edge, and 0.38 higher in HSE06 (20 and 14% of G₀W₀'s gap). DD-PBE0's and HISS's differed from the RPA's by 2 and 4% of it (root mean squares), though their gaps are 19 and 23% wider. None of those was a one-electron level, or that of a hydroxyl's own search. The following tests are of the same methods in amorphous In–Ga–Zn oxides, and not in this film. At 34 sites r²SCAN's search was repeated with twice the effort and another seed. Of their 60 forms, 49 kept their energy within 0.05 eV. Seven came out lower, by up to 0.4 eV (about 30% of r²SCAN's gap), and four higher, by up to 0.75. Forms in five compositions were relaxed again in cells eight times as large, in r²SCAN at the lower cutoff and with no new search. Some bare vacancies then gave their electrons to the band, and fell by 0.4 to 1.5 eV (30% of r²SCAN's gap or more), so the small cell can hold forms that a film wouldn't. They were all three neutral ones whose filled level lay within 0.3 eV of the conduction edge, three of 13 from there to 0.7, and seven of nine at +1 within 0.6, but none of 13 deeper forms. With electrons kept at the defect, 39 levels moved by 0.05 eV (root mean square; 4% of that gap), and 81 formation energies by 0.06, but 20 others, in which more than five atoms move over 0.5 Å, by 0.18 (15%). Where the ionised vacancy barely stays at its site, how far it settles depends on the search. ", "lab_check": "Nothing that this method gives for defects in this film has been checked against measurements. Against six measured amorphous oxides with Sn or Mg, HSE06's gaps were on average 31% too narrow, and HISS's and DD-PBE0's 12 and 15% off (root mean squares). What follows is of the same method in oxides of In, Ga and Zn alone. We found no measured thermodynamic level or formation energy of this defect in an amorphous film, so those and their trends with composition are unchecked. In crystalline ZnO, each method makes the vacancy deep, with no stable +1 charge, as is observed. Its filled level's depth there was 32% (1.0 eV) less than its absorption peak's energy in HSE06, which misses our bar of 0.8 eV, and 9 to 11% less in DD-PBE0 and HISS. With no bar set, 53 neutral vacancies' filled levels in amorphous InGaZnO₄ were compared with the mean optical depths of states in two sorts of transistor, which were put down to vacancies only by comparison with DFT. On average HSE06's were 17 and 31% too shallow, DD-PBE0's 36 and 13% too deep, and HISS's within 15%. HSE06's gap of amorphous InGaZnO₄ is 21% under measured ones, and DD-PBE0's and HISS's are 8 to 9% over.", "cell": {"atoms": "In50 Y10 O90", "side_Å": 12.64, "film's_density_g/cm³": 6.63}, "site": "cell 5, site 119 (In3Y), an O that was chosen at random, apart from its cell's others", "that_O_in_the_perfect_film": {"its_metals_(and_how_many_O_each_has)": "In at 2.06 Å (4 O), In at 2.18 Å (5 O), In at 2.27 Å (6 O), Y at 2.70 Å (7 O)", "Bader_charge_e": -1.31, "electron's_potential_energy_over_the_mean_at_O_eV": -0.55, "atoms_within_3.5_Å_xyz": "O 0.00 0.00 0.00; In -1.19 1.23 -1.15; In 0.16 -2.15 -0.33; In 1.95 1.04 0.53; O 1.16 0.40 2.40; Y -1.22 0.83 2.27; O -2.27 1.94 0.46; O 1.48 -2.53 1.22; O 2.51 1.38 -1.46; O -1.43 -2.44 -1.64; O -1.20 -3.07 1.05; O 1.35 3.17 0.38; O 0.96 -1.05 -3.16"}, "cell's_gap_eV": {"r²SCAN": 1.56, "HSE06": 2.49, "DD-PBE0": 3.17, "HISS": 3.35, "HSE06, relaxed": 2.53}, "calculated_static_permittivity_in_the_correction": 16.1, "charges": [{"charge": "+2", "starting_structures": "27, of which 5 went to another place or bonding", "film's_change": {"furthest_move": "O by 1.54 Å", "move_over_0.5_Å": "3 O and 2 In", "bonds_broken": "4 In–O", "bonds_made": "4 In–O"}, "atoms_within_3.5_Å_xyz": "In -0.71 1.19 -1.26; O 1.56 -1.22 0.43; O -1.84 1.19 0.39; O 1.43 1.22 -1.39; In 0.25 -2.24 -0.71; In 2.29 0.93 0.55; O 1.18 0.53 2.34; Y -1.17 0.82 2.48; O 0.82 -1.14 -2.88; O -1.51 -2.42 -1.70; O -0.95 -3.07 0.95; O -1.90 0.52 -2.86", "formation_energy_eV": {"r²SCAN": 3.69, "HSE06": 3.65, "DD-PBE0": 4.28, "HISS": 4.59, "HSE06, relaxed": 3.63}, "of_which_the_images'_correction_in_r²SCAN_eV": 0.24, "a_lower_form_one_hop_away": {"hop": "the vacancy moves", "barrier_in_r²SCAN_eV": 0.39, "formation_energy_eV": {"r²SCAN": 2.81, "HSE06": 2.85, "DD-PBE0": 3.47, "HISS": 3.81, "HSE06, relaxed": 2.88}}}, {"charge": "+1", "starting_structures": "9, of which 1 gave electrons to the conduction band", "trapped_electrons": {"of_the_highest_filled_level": "In with 4 O has 31% (and gains 0.46 e), In with 5 O has 6% (and gains 0.10 e)", "closest_of_those_metals": "In–In at 3.47 Å, against 3.73 in the perfect film"}, "film's_change": {"furthest_move": "O by 1.49 Å", "move_over_0.5_Å": "2 O and 2 In", "bonds_broken": "3 In–O", "bonds_made": "4 In–O"}, "trapped_electrons'_Kohn–Sham_level_eV": {"r²SCAN": -0.53, "HSE06": -0.97, "DD-PBE0": -1.61, "HISS": -1.45, "HSE06, relaxed": -0.92}, "formation_energy_eV": {"r²SCAN": 3.81, "HSE06": 3.76, "DD-PBE0": 4.08, "HISS": 4.5, "HSE06, relaxed": 3.75}, "of_which_the_images'_correction_in_r²SCAN_eV": 0.05}, {"charge": "0", "starting_structures": "35", "trapped_electrons": {"of_the_highest_filled_level": "In with 3 O has 29% (and gains 0.89 e), In with 5 O has 8% (and gains 0.21 e)", "closest_of_those_metals": "In–In at 2.99 Å, against 3.56 in the perfect film"}, "film's_change": {"furthest_move": "O by 1.26 Å", "move_over_0.5_Å": "2 O", "bonds_broken": "2 In–O", "bonds_made": "1 In–O and 1 Y–O"}, "atoms_within_3.5_Å_xyz": "In -0.92 1.09 -0.98; In 1.70 0.76 0.44; O 1.47 -1.47 0.60; In 0.16 -2.28 -0.67; O 1.00 0.42 2.41; Y -1.37 0.91 2.35; O -2.28 1.94 0.46; O 2.62 1.35 -1.37; O 0.92 -1.13 -2.93; O -1.55 -2.49 -1.72; O -1.05 -3.12 0.94; O -1.91 0.46 -2.82; O 1.43 3.11 0.43", "trapped_electrons'_Kohn–Sham_level_eV": {"r²SCAN": -0.93, "HSE06": -1.47, "DD-PBE0": -2.13, "HISS": -2.0, "HSE06, relaxed": -1.49}, "formation_energy_eV": {"r²SCAN": 3.5, "HSE06": 3.29, "DD-PBE0": 3.3, "HISS": 3.71, "HSE06, relaxed": 3.27}}], "level_(+2/0)_from_the_conduction_edge_eV": {"r²SCAN": -0.09, "HSE06": -0.18, "DD-PBE0": -0.49, "HISS": -0.44, "HSE06, relaxed": -0.18}, "that_level_with_the_lower_forms_one_hop_away_eV": {"r²SCAN": 0.35, "HSE06": 0.22, "DD-PBE0": -0.08, "HISS": -0.05, "HSE06, relaxed": 0.2}, "stable_charge_at_the_conduction_edge,_before_any_hop": {"r²SCAN": "0", "HSE06": "0", "DD-PBE0": "0", "HISS": "0", "HSE06, relaxed": "0"}, "those_methods_agree_on_it": true, "levels_with_every_charge_at_the_chosen_site_eV": {"(+2/+1)": {"r²SCAN": 0.11, "HSE06": 0.11, "DD-PBE0": -0.2, "HISS": -0.09, "HSE06, relaxed": 0.12}, "(+1/0)": {"r²SCAN": -0.3, "HSE06": -0.47, "DD-PBE0": -0.79, "HISS": -0.79, "HSE06, relaxed": -0.48}}, "correlation_energy_U_there,_the_second_electron's_level_less_the_first's_eV": {"r²SCAN": -0.42, "HSE06": -0.58, "DD-PBE0": -0.59, "HISS": -0.69, "HSE06, relaxed": -0.59}, "notes": ["At charge +1, in r²SCAN, the highest filled level lies over the conduction edge or within 0.6 eV of it, so in a larger cell the band may take its electrons.", "In r²SCAN, HSE06 and relaxed HSE06, the other charge is the stable one after that hop."], "note_on_the_runs": "A run of rough relaxations has up to four, with the time of all and the steps of the longest.", "run_times": ["rough r²SCAN relaxations of a search, in our DFT code, 34 runs (149 to 150 atoms): 78 to 1,292 s each on 4 vCPUs (AMD EPYC, AMD EPYC 9755, Intel Xeon).", "relaxations with a learned potential, and not DFT, 2 runs (149 atoms): 6 to 7 s each on one shared H100.", "r²SCAN relaxation and single point, in our DFT code, 4 runs (149 to 150 atoms): 275 to 701 s each on 8 vCPUs (AMD EPYC, Intel Xeon).", "single points in HSE06, DD-PBE0, HISS, with the search for lower states, in our DFT code, 3 runs (149 to 150 atoms): 40 to 54 s each on one H100.", "HSE06 relaxation and single point, in our DFT code, 4 runs (149 to 150 atoms): 21 to 59 s each on one H100.", "single points in HSE06, DD-PBE0, HISS, with the search for lower states, in our DFT code (149 atoms): 15,822 s on 16 vCPUs (Intel Xeon).", "the molecule O₂ in each method, in our DFT code (2 atoms): 44 s on one H200.", "r²SCAN force constants by finite differences, in our DFT code (150 atoms): 548 s on 8 vCPUs (Intel Xeon).", "single points in r²SCAN, HSE06, DD-PBE0, HISS, with the search for lower states, in our DFT code (150 atoms): 116 s on one H100.", "single points in HSE06, with the search for lower states, in our DFT code (150 atoms): 33 s on one H100."]}